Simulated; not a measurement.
{"formula": "HoRh", "space_group": "Pm-3m", "property": "phonon-limited electrical resistivity", "method": {"name": "Harmonic phonons and their coupling to the electrons by linear response in r²SCAN, without spin–orbit coupling, and then the Boltzmann equation, whose result our own script scales to the converged plasma energy", "program": "our DFT code", "known_error": "In our tests it gave 0.35 to 1.6 times the measured resistivities of 37 compounds, and typically 0.85 times, but no crystal in those tests has 4f moments."}, "notes": ["The mesh of phonons stands for a supercell 14 Å wide. The electrons' smearing of 0.4 eV, with which the phonons were calculated, can hide a weak charge-density wave. For the sums over the Fermi surface, the phonons and their coupling were interpolated onto a much denser mesh.", "The wire is a square one along an edge of the cubic cell, whose walls scatter every electron diffusely. Wires in other directions may differ: in our two tests on cubic metals, they gave up to 7% more in NiAl, and about twice as much in ReO₃.", "The 4f moments of Ho, which would scatter the carriers too, are left out.", "In our tests on 20 superconductors, λ in r²SCAN was typically 1.5 times the value inferred from experiment.", "The remaining notes are on the crystal's structure and ground state.", "Ho is calculated as trivalent, with its 4f electrons held in the core, so their moment and levels are left out. Its PAW file is pslibrary's, regenerated with an added f projector that was set by agreement with VASP."], "values": {"resistivity_300K_microohm_cm": 6.0, "resistivity_rise_300K_percent_per_K": 0.34, "resistivity_77K_microohm_cm": 1.3, "resistivity_of_8nm_wire_along_best_of_three_axes_300K_microohm_cm": 19, "current_weighted_mean_free_path_300K_nm": 26, "drude_lifetime_300K_fs": 37, "electronic_thermal_conductivity_by_wiedemann_franz_300K_W_per_m_K": 120, "plasma_energy_eV": 4.7, "root_mean_square_fermi_speed_1e6_m_per_s": 0.61, "states_of_both_spins_at_fermi_level_per_eV_per_atom": 0.43, "electron_phonon_coupling_lambda": 0.11, "transport_electron_phonon_coupling": 0.11, "phonon_energy_below_which_half_of_the_transport_coupling_lies_meV": 9.1, "phonon_energy_below_which_half_of_the_resistivity_at_77K_lies_meV": 8.5}, "structure": {"cell": {"a": 3.381}, "sites": [["Ho", "1a", 0, 0, 0], ["Rh", "1b", 0.5, 0.5, 0.5]], "relaxed_in": "r²SCAN", "starting_structure": "a measured one from the Crystallography Open Database"}, "ground_state": {"method": "r²SCAN", "program": "our DFT code", "energy_above_hull_meV_per_atom": 0, "magnetic_order_without_4f_moments": "none"}, "notes_on_the_results": {"notes": ["In μΩ cm, the resistivity is 1207 times the transport coupling, λ_tr, over the square of the plasma energy in eV, times 0.98 for how fully 300 K excites the phonons, and times 0.98 for the rest: the current favours the states that scatter least, and the bands change within kT of the Fermi level. The rise with temperature and the value at 77 K are by Ziman's formula, which at 77 K lay 10 to 80% above the full Boltzmann equation in our tests.", "The mean free path isn't scaled to the converged plasma energy, and its convergence with the mesh for the Fermi surface wasn't checked. With an eighth of the points on the mesh for the Fermi surface, the resistivity comes out 1% higher, and the wire's differs by under 1%. The full mesh's density of states is within 3% of the converged one. The phonons' own mesh wasn't refined. At q = (0.5, 0, 0) and q = (0.5, 0.5, 0) in the reciprocal axes of the cell that is given, where a distortion would double the primitive cell, the phonons are merely interpolated, so an instability there could be missed."]}, "run_times": {"this_property": ["Our DFT code, r²SCAN single point (2 atoms, 256 k-points): 5 s on 4 vCPUs (Intel Xeon).", "Our DFT code, r²SCAN relaxation, 2 runs (2 atoms): 11 s (2,916 k-points, 4 steps) and 11 s (5,488 k-points, 2 steps) on 4 vCPUs (Intel Xeon).", "Our DFT code, r²SCAN DFPT electron–phonon coupling with its ground state, Boltzmann resistivity and Eliashberg equations (2 atoms, 1,458 k-points, 54-point q-mesh, 27,648-point fine k- and q-mesh): 3.5 min on 16 vCPUs (Intel Xeon).", "Together these used 58 vCPU-minutes."]}}